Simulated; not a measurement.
{"subject": "Diffusion of one Mg adatom on Ag(110)", "series": ["Adatoms on Ag(110), in which the adatom changes", "Mg adatoms on metals' fcc (110) faces, in which the substrate's metal changes"], "substrate": "The cell has Ag₈₄ and one adatom, in 11.53 × 12.23 Å at 90°, and is 24.1 Å high. It was cut from the fcc crystal (a = 4.077 Å in r²SCAN+rVV10), with close-packed rows along x, and its lowest 36 atoms are held. The clean slab was relaxed in each semilocal method, also from one random shake, which found nothing lower by over 0.02 eV. No other reconstruction was tried, whatever the real face does.", "method": {"r²SCAN+rVV10": "Plane-wave PAW in the DFT code, with a cutoff of 450 eV (the middle of a smooth one), 3 × 3 k-points centred on Γ, Gaussian smearing of 0.15 eV extrapolated to zero, and a dipole correction. Sites and saddles were run without spin, unless a test of each found a lower magnetic state. Each site and saddle is converged to 0.03 eV/Å on DFT's own forces, and each saddle's DFT curvature along its path is negative or nearly zero, unless a doubt says otherwise. Forces had an SCF tolerance of 1e-6 eV an atom, which is looser than the default. Each energy had the default, and the program's search for lower electronic states.", "PBEsol": "Converged in the same way at its own lattice constant (-0.6%), with a cutoff of 420 eV. Its points began at r²SCAN+rVV10's, and it had no search of its own for other sites or paths.", "RPBE": "Converged in the same way at its own lattice constant (+3.3%), with a cutoff of 420 eV. Its points began at r²SCAN+rVV10's, and it had no search of its own for other sites or paths.", "search": "The learned potential PET-MAD-S v1.6.0, corrected to this case's 19 r²SCAN+rVV10 points, proposed the structures. From 7 unlike places it found 1 site and traced 2 paths between sites, and 2 exchanges with one surface atom, of which DFT followed the lowest if it came within about 0.6 eV of the hops. Every energy here is DFT's, but which sites a saddle joins, and the stability of each point in other directions, rest on that corrected potential.", "left_out": "The energies have no zero-point or thermal part, and no spin–orbit coupling. The cell is neutral, and the surface has no defects but those named."}, "known_errors": ["Against 87 measured barriers on flat faces, mostly of metals, r²SCAN+rVV10's median error is 26% (0.08 eV), more often too high than too low, which misses our mark of 20%. Between cases that share an adatom or a substrate and differ by over 0.1 eV, it has the right order in 169 of 186 pairs, with a mean error of 47% of the mean difference. The measurements have errors too, and those of different laboratories sometimes differ severalfold. On the 67 that all three have, the median errors are 25% in r²SCAN+rVV10, 26% in PBEsol and 19% in RPBE.", "Against 26 measured adsorption energies of metal atoms, nearly all on metals, r²SCAN+rVV10's median error is 26% (0.53 eV; always guessing the measured median gives 15%), and it binds too strongly in 21. That misses our mark of 10%.", "A harder search from other starts, begun on another potential, was made for 24 random cases of this sort. It changed none of 31 barriers by over 0.03 eV, and 2 more had a value in only one of the searches. Rearranged structures are only met by chance, and it met one over 0.1 eV below the usual search's lowest in 1 of those cases. In one its lowest site was 1.6 eV (20%) higher.", "In 15 random cases on flat metals, two more layers with a finer k-mesh and more vacuum changed barriers by a mean of 0.01 eV (2% of their mean size) and at most 0.03 eV, and adsorption energies by a mean of 0.04 eV (1% or less of their mean size) and at most 0.14 eV. In 1 case the larger cell gave no barrier. In one more the two cells' lowest sites were unlike structures, 2.8 eV apart.", "In 11 random cases on flat metals, a wider cell changed barriers by a mean of 0.01 eV (3% of their mean size) and at most 0.07 eV, and adsorption energies by a mean of 0.04 eV (1% of their mean size) and at most 0.11 eV. In one more the two cells' lowest sites were unlike structures, 1.1 eV apart."], "meanings": "An adsorption energy is from the clean slab and the free atom, and is negative where the atom binds. A barrier for hopping is the highest saddle on the lowest route that was found from the adatom's lowest site to a copy of it, less that site's energy. A structure counts as rearranged, and not as a site, if an atom of the slab has left its place, or if the adatom lies over 2 Å below where it would touch the slab from above (by covalent radii). In an exchange the adatom takes a surface atom's place, and that atom becomes the adatom. Its barrier also counts from the lowest site.", "energies_eV": {"barrier for hopping, in the easiest direction": {"r²SCAN+rVV10": 0.148, "PBEsol": 0.165, "RPBE": 0.138}, "barrier for hopping, in any other direction": {"r²SCAN+rVV10": 0.785, "PBEsol": 0.859, "RPBE": 0.671}, "barrier for exchange with a surface atom": {"r²SCAN+rVV10": 0.185, "PBEsol": 0.212, "RPBE": 0.116}, "adsorption energy": {"r²SCAN+rVV10": -2.006, "PBEsol": -2.045, "RPBE": -1.36}}, "agreement_between_methods": ["The barrier for hopping spans 0.027 eV among these 3 methods, or 18% of their mean size.", "The adsorption energy spans 0.685 eV among these 3 methods, or 38% of their mean size.", "Of the easiest hop and exchange, the easiest hop is lower in r²SCAN+rVV10 and PBEsol, while exchange is lower in RPBE.", "They agree on the sign of each energy that more than one of them gives."], "rates_per_second": {"about": "At 25, 100, 250 and 400 °C, for crossing one copy of that saddle from the site that its barrier counts from, by transition-state theory with no tunnelling or recrossing. Every method takes r²SCAN+rVV10's prefactors, which treat the adatom alone, on a held slab, as a quantum harmonic oscillator. The prefactors haven't been checked against measurements, and an error of 0.1 eV in a barrier changes a rate 49-fold at 25 °C and 5.6-fold at 400 °C.", "hopping, in the easiest direction": {"prefactor": "2.5e12, 2.5e12, 2.5e12, 2.5e12 (from vibrations of 3.0, 5.4 and 5.9 THz at the site, and 5.5 and 6.9 THz across the saddle)", "note": "The barrier is under 3 kT from 400 °C in r²SCAN+rVV10, PBEsol and RPBE. The motion is then no longer by separate hops, and the rate is only a scale.", "r²SCAN+rVV10": "7.8e9, 2.5e10, 9.3e10, 1.9e11", "PBEsol": "4.0e9, 1.5e10, 6.4e10, 1.4e11", "RPBE": "1.1e10, 3.4e10, 1.2e11, 2.3e11", "fastest_over_slowest": "2.9, 2.3, 1.8, 1.6"}, "hopping, in any other direction": {"prefactor": "5.6e12, 5.5e12, 5.5e12, 5.5e12 (from vibrations of 3.0, 5.4 and 5.9 THz at the site, and 3.2 and 5.5 THz across the saddle)", "r²SCAN+rVV10": "3.0e-1, 1.4e2, 1.5e5, 7.2e6", "PBEsol": "1.7e-2, 1.4e1, 2.9e4, 2.0e6", "RPBE": "2.6e1, 4.8e3, 1.9e6, 5.2e7", "fastest_over_slowest": "1.5e3, 3.5e2, 65, 26"}, "exchange with a surface atom": {"prefactor": "2.5e12, 2.5e12, 2.5e12, 2.5e12 (assumed to be that for hopping in the easiest direction, so these rates may be tenfold off or more)", "note": "The barrier is under 3 kT from 250 °C in RPBE. The motion is then no longer by separate hops, and the rate is only a scale.", "r²SCAN+rVV10": "1.8e9, 7.8e9, 4.1e10, 1.0e11", "PBEsol": "6.4e8, 3.4e9, 2.2e10, 6.4e10", "RPBE": "2.7e10, 6.7e10, 1.9e11, 3.3e11", "fastest_over_slowest": "42, 20, 8.4, 5.2"}}, "routes_in_r²SCAN+rVV10": {"barrier for hopping, in the easiest direction": "The route runs along the close-packed rows. On the corrected potential the route has 1 move, of 2.9 Å, and advances by (2.9, 0.0) Å.", "barrier for hopping, in any other direction": "The route runs across the close-packed rows. On the corrected potential the route has 1 move, of 4.1 Å, and advances by (0.0, 4.1) Å.", "barrier for exchange with a surface atom": "On the corrected potential the Ag atom that is pushed out ends 5.0 Å from where the adatom was, across the close-packed rows."}, "sites_and_saddles_in_r²SCAN+rVV10": {"lowest site": {"place": "a hollow of the trough", "nearest_neighbours_A": "1 Ag at 2.71, 4 Ag at 2.81", "height_over_the_clean_slab's_outermost_atom_A": 1.27, "most_displaced_atom_of_the_slab": "Ag, by 0.11 Å", "adatom's_Bader_charge_e": 1.21, "adatom's_Hirshfeld_moment_muB": 0.0, "change_in_the_work_function_eV": -0.22, "atoms_around_the_adatom_A": "Mg 0.00 0.00 0.00; Ag 0.00 0.00 -2.71; Ag -1.43 2.07 -1.24; Ag -1.43 -2.08 -1.24; Ag 1.43 -2.07 -1.24; Ag 1.43 2.07 -1.24; Ag -2.87 0.00 -2.56; Ag 2.88 0.00 -2.57"}, "saddle of the hop in the easiest direction": {"energy_over_the_lowest_site_eV": 0.148, "place": "a long bridge, in the trough", "nearest_neighbours_A": "2 Ag at 2.60, 2 Ag at 2.88", "height_over_the_clean_slab's_outermost_atom_A": 1.22, "most_displaced_atom_of_the_slab": "Ag, by 0.26 Å", "adatom's_Bader_charge_e": 1.2, "adatom's_Hirshfeld_moment_muB": 0.0, "change_in_the_work_function_eV": -0.24, "adatom's_rough_share_of_the_motion_along_the_path": 0.93, "atoms_around_the_adatom_A": "Mg 0.00 0.00 0.00; Ag 0.00 -2.30 -1.21; Ag 0.00 2.30 -1.21; Ag -1.42 0.00 -2.50; Ag 1.43 0.00 -2.50; Ag -2.84 -2.05 -1.19; Ag 2.84 -2.05 -1.19; Ag 2.84 2.05 -1.19; Ag -2.84 2.05 -1.19"}, "saddle of the hop in another direction": {"energy_over_the_lowest_site_eV": 0.785, "place": "a short bridge, on a row", "nearest_neighbours_A": "2 Ag at 2.68", "height_over_the_clean_slab's_outermost_atom_A": 2.27, "most_displaced_atom_of_the_slab": "Ag, by 0.03 Å", "adatom's_Bader_charge_e": 0.73, "adatom's_Hirshfeld_moment_muB": 0.0, "change_in_the_work_function_eV": -0.3, "adatom's_rough_share_of_the_motion_along_the_path": 0.98, "atoms_around_the_adatom_A": "Mg 0.00 0.00 0.00; Ag -1.46 -0.01 -2.25; Ag 1.47 -0.01 -2.24; Ag 0.00 2.03 -3.59; Ag 0.00 -2.05 -3.59; Ag -1.44 4.06 -2.27; Ag -4.32 -0.01 -2.25; Ag 1.45 4.06 -2.27; Ag 4.33 -0.01 -2.25; Ag -1.44 -4.08 -2.27; Ag 1.45 -4.08 -2.27"}, "saddle of the exchange": {"energy_over_the_lowest_site_eV": 0.185, "nearest_neighbours_A": "1 Ag at 2.63, 1 Ag at 2.70, 1 Ag at 2.71, 1 Ag at 2.93, 1 Ag at 3.06", "height_over_the_clean_slab's_outermost_atom_A": 1.03, "most_displaced_atom_of_the_slab": "Ag, by 0.90 Å, with its neighbours 1 Mg at 2.63, 1 Ag at 2.71, 1 Ag at 2.72, 1 Ag at 2.88, 1 Ag at 2.90 Å", "adatom's_Bader_charge_e": 1.27, "adatom's_Hirshfeld_moment_muB": 0.0, "change_in_the_work_function_eV": -0.17, "adatom's_rough_share_of_the_motion_along_the_path": 0.37, "atoms_around_the_adatom_A": "Mg 0.00 0.00 0.00; Ag -0.42 -2.52 -0.62; Ag -0.40 2.46 -1.04; Ag 1.08 0.35 -2.46; Ag -1.79 0.30 -2.30; Ag 2.34 -1.71 -1.00; Ag 2.45 2.34 -1.02; Ag -3.18 -1.76 -0.99; Ag -3.25 2.36 -1.02; Ag -0.38 -1.73 -3.79"}, "end of the exchange": {"nearest_neighbours_A": "1 Ag at 2.82, 2 Ag at 2.84, 2 Ag at 2.90, 1 Ag at 2.91, 1 Ag at 2.93, 1 Ag at 2.98", "height_over_the_clean_slab's_outermost_atom_A": 0.11, "most_displaced_atom_of_the_slab": "Ag, by 2.83 Å, with its neighbours 1 Ag at 2.69, 1 Ag at 2.78, 1 Ag at 2.79, 1 Ag at 2.82, 1 Mg at 2.84 Å", "place": "in the place of the atom that it pushed out", "adatom's_Bader_charge_e": 1.44, "adatom's_Hirshfeld_moment_muB": 0.0, "change_in_the_work_function_eV": -0.11, "atoms_around_the_adatom_A": "Mg 0.00 0.00 0.00; Ag 1.44 1.96 -1.43; Ag -1.52 -2.10 1.14; Ag -1.44 1.97 -1.45; Ag -2.90 -0.02 -0.08; Ag 2.90 -0.06 -0.12; Ag 1.44 -2.09 -1.43; Ag 0.00 -0.05 -2.93; Ag -1.44 -2.10 -1.55; Ag 0.00 4.00 -0.12; Ag -2.89 -0.05 -2.94; Ag 2.89 -0.07 -2.94; Ag -0.01 -4.14 -0.08"}}, "clean_surface": {"work_function_eV": {"r²SCAN+rVV10": 4.19, "PBEsol": 4.29, "RPBE": 3.98}, "top_layer's_d_band_centre_from_the_Fermi_level_eV": {"r²SCAN+rVV10": {"Ag": -4.32}}}, "free_atom": {"moment_muB": {"r²SCAN+rVV10": 0.0, "PBEsol": 0.0, "RPBE": 0.0}}, "run_times": ["r²SCAN+rVV10 relaxation of a bulk metal in the DFT code (1 atoms): 8 s on 8 vCPUs (AMD EPYC).", "r²SCAN+rVV10 relaxation of a clean slab (84 atoms): 518 s on 16 vCPUs (AMD EPYC).", "search for sites and paths on the learned potential PET-MAD-S v1.6.0 (85 atoms): 187 s on 8 vCPUs (AMD EPYC).", "r²SCAN+rVV10 single points that steer the search in the DFT code, 3 runs (85 atoms): 12 to 21 s each on one H100.", "search for sites and paths on the learned potential PET-MAD-S v1.6.0, corrected to the DFT points so far, 2 runs (85 atoms): 257 to 290 s each on 8 vCPUs (Intel Xeon).", "r²SCAN+rVV10 points that settle a minimum, and its search for lower states, in the DFT code, 2 runs (85 atoms): 38 to 44 s each on one H100.", "r²SCAN+rVV10 points that settle a saddle, and its search for lower states, in the DFT code, 4 runs (85 atoms): 47 to 57 s each on one H100.", "r²SCAN+rVV10 single point of a clean slab, with the search for lower states, in the DFT code (84 atoms): 584 s on 16 vCPUs (AMD EPYC).", "r²SCAN+rVV10 states of a free atom in the DFT code (1 atoms): 36 s on 8 vCPUs (AMD EPYC).", "r²SCAN+rVV10 single points for the adatom's vibrations in the DFT code, 3 runs (85 atoms): 23 to 35 s each on one H100.", "PBEsol relaxation of a bulk metal in the DFT code (1 atoms): 8 s on 8 vCPUs (AMD EPYC).", "PBEsol relaxation of a clean slab, 2 runs (84 atoms): 24 to 316 s each on 16 vCPUs (AMD EPYC).", "PBEsol single point of a clean slab, with the search for lower states, in the DFT code (84 atoms): 492 s on 16 vCPUs (AMD EPYC).", "PBEsol states of a free atom in the DFT code (1 atoms): 6 s on 8 vCPUs (AMD EPYC).", "PBEsol points that settle a minimum, and its search for lower states, in the DFT code (85 atoms): 31 s on one H100.", "PBEsol points that settle a saddle, and its search for lower states, in the DFT code, 4 runs (85 atoms): 33 to 67 s each on one H100.", "RPBE relaxation of a bulk metal in the DFT code (1 atoms): 8 s on 8 vCPUs (AMD EPYC).", "RPBE relaxation of a clean slab, 2 runs (84 atoms): 24 to 328 s each on 16 vCPUs (AMD EPYC).", "RPBE single point of a clean slab, with the search for lower states, in the DFT code (84 atoms): 362 s on 16 vCPUs (AMD EPYC).", "RPBE states of a free atom in the DFT code (1 atoms): 7 s on 8 vCPUs (AMD EPYC).", "RPBE points that settle a minimum, and its search for lower states, in the DFT code (85 atoms): 48 s on one H100.", "RPBE points that settle a saddle, and its search for lower states, in the DFT code, 4 runs (85 atoms): 29 to 44 s each on one H100."]}